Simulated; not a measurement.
{"formula": "Sr4CaFe5O15", "space_group": "P4/m", "property": "electric field gradients and quadrupole couplings", "method": {"name": "r²SCAN+U (U = 2.5 eV on Fe)", "program": "dft", "known_error": "In our tests on 74 crystals, none a known magnet or with a U, 83 quadrupole couplings lay typically 10% from the measured ones, but small ones can be far off, and in four salts with nearly degenerate d orbitals Fe's Mössbauer splittings were mostly 1.6 to 3 times too large."}, "notes": ["The gradients are for atoms at rest. Vzz is the tensor's principal value of largest size. A coupling is the size of eQVzz/h, for the isotope's tabulated quadrupole moment Q (Stone, IAEA, INDC(NDS)-0833, 2021). A site's number counts its element's sites in the structure's order.", "The gradients are those of the magnetic state, whose order, uneven filling of the orbitals or slight distortion can give a site a gradient or an asymmetry that the structure's symmetry forbids. Where it makes a site's atoms differ, the largest is given. An NQR line leaves out the hyperfine field of that order, which would split it.", "The remaining notes are on the crystal's structure and ground state.", "r²SCAN+U can choose the wrong magnetic order, or give one to a crystal that really has none."], "caution": "Some of these results are doubtful; see the notes after them.", "structure": {"cell": {"a": 8.58, "c": 3.834}, "sites": [["Sr", "4j", 0.1993, 0.3996, 0], ["Ca", "1a", 0, 0, 0], ["Fe", "1d", 0.5, 0.5, 0.5], ["Fe", "4k", 0.0995, 0.702, 0.5], ["O", "1c", 0.5, 0.5, 0], ["O", "2f", 0, 0.5, 0.5], ["O", "4j", 0.0983, 0.7051, 0], ["O", "4k", 0.0976, 0.1962, 0.5], ["O", "4k", 0.2997, 0.6025, 0.5]], "relaxed_in": "r²SCAN+U (U = 2.5 eV on Fe)", "starting_structure": "a calculated one from the Materials Project"}, "values": {"sites": {"Sr": {"Vzz_1e21_V_per_m2": 0.41, "asymmetry": 0.87, "isotope": "87Sr", "quadrupole_coupling_size_MHz": 3.06, "highest_NQR_line_MHz": 0.477}, "Ca": {"Vzz_1e21_V_per_m2": 0.01}, "Fe1": {"Vzz_1e21_V_per_m2": null}, "Fe2": {"Vzz_1e21_V_per_m2": null}, "O1": {"Vzz_1e21_V_per_m2": 12.4, "asymmetry": 0.0, "Vzz_axis": "along c (towards a neighbouring Fe)", "isotope": "17O", "quadrupole_coupling_size_MHz": 7.69, "highest_NQR_line_MHz": 2.31}, "O2": {"Vzz_1e21_V_per_m2": 12.5, "asymmetry": 0.02, "Vzz_axis": "at right angles to c (towards a neighbouring Fe)", "isotope": "17O", "quadrupole_coupling_size_MHz": 7.73, "highest_NQR_line_MHz": 2.32}, "O3": {"Vzz_1e21_V_per_m2": 12.6, "asymmetry": 0.04, "Vzz_axis": "along c (towards a neighbouring Fe)", "isotope": "17O", "quadrupole_coupling_size_MHz": 7.82, "highest_NQR_line_MHz": 2.34}, "O4": {"Vzz_1e21_V_per_m2": 12.6, "asymmetry": 0.0, "Vzz_axis": "at right angles to c (towards a neighbouring Fe)", "isotope": "17O", "quadrupole_coupling_size_MHz": 7.82, "highest_NQR_line_MHz": 2.35}, "O5": {"Vzz_1e21_V_per_m2": 12.4, "asymmetry": 0.0, "Vzz_axis": "at right angles to c (towards a neighbouring Fe)", "isotope": "17O", "quadrupole_coupling_size_MHz": 7.7, "highest_NQR_line_MHz": 2.31}}}, "ground_state": {"method": "r²SCAN+U", "program": "dft", "energy_above_hull_meV_per_atom": 10, "magnetic_order": "ferromagnetic"}, "notes_on_the_results": {"notes": ["In 10²¹ V/m², Vzz comes out as −0.32 (asymmetry 0.00) at Fe1 and −0.36 (asymmetry 0.02) at Fe2. That isn't given as a value, since it changes much with the k-points.", "By Löwdin's projections, O2's p orbital along the axis of Vzz holds 1.49 electrons, and the two across it 1.76 each on average; O3's p orbital along the axis of Vzz holds 1.48 electrons, and the two across it 1.76 each on average; O4's p orbital along the axis of Vzz holds 1.48 electrons, and the two across it 1.76 each on average. These counts move charge from anions to cations, so they compare only between sites with like neighbours, and to about 0.03 electron. In our tests such counts followed large changes of a gradient, but not always those of about 10%.", "At Sr and Ca, a coarser mesh of k-points may change the gradient by up to a quarter, or by 0.04 × 10²¹ V/m² where it is small.", "At Ca the asymmetry comes out as 0.00, and 43Ca's coupling and highest NQR line as 0.01 and 0.002 MHz. Only Vzz is given as a value, and it shows only that the gradient is near zero, since in a metal so small a one may be mostly the k-mesh's noise.", "Where the asymmetry is near 1, Vzz's sign and axis say little.", "The remaining notes are on the crystal's structure and ground state.", "The Fe ions lie on a symmetry axis and, by a rough count from the net moment, may have their d level partly filled, and no run started from a Jahn–Teller distortion that alternates from ion to ion. So r²SCAN+U could have missed a gap that needs such a distortion, or an order of the orbitals or charges.", "The electrons with a U may settle in several states, and this is the lowest that a search found in this cell.", "The crystal comes out as a metal with its U, which suits insulators: a U favours moments, and an order of charges or orbitals that would open a gap can be missed."]}, "run_times": {"this_property": ["r²SCAN+U single point with electric field gradients, 2 runs (25 atoms, spin-polarised): 40 s (192 k-points) and 44 s (324 k-points) on 16 vCPUs (AMD EPYC).", "r²SCAN+U single point (25 atoms, 288 k-points, spin-polarised): 58 s on 16 vCPUs (AMD EPYC).", "Together these used 38 vCPU-minutes."]}}